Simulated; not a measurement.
{"series": "Cl on S in wurtzite CdS", "what_changes": "the dopant's concentration, and with it the shape of its ordered array", "about": "These values are gathered from the members' own records, and the series may have further members that aren't given here. A pair of members is compared in the methods that have both. The methods disagree on it if two put it in opposite orders, each by more than any stated margin, and it's otherwise too close to tell if one is within that margin. Signs are counted likewise. A percentage is null where the mean size is within the margin. Agreement between methods doesn't show that they're right.", "quantities": [{"quantity": "free electrons for each dopant, with holes negative", "methods_and_checks": ["Plane-wave PAW calculations in VASP 6.6.1 (our patched build) of ordered supercells with the undoped lattice, on r²SCAN's structures (with rVV10 in a layered host), with no spin–orbit coupling. Our own script unfolds their bands onto the host's."], "members": [{"member": "1.39% of the S sites (2.8×10²⁰ cm⁻³)", "r²SCAN": 1.0, "TASK": 1.0, "LAK": 1.0}, {"member": "2.78% of the S sites (5.5×10²⁰ cm⁻³)", "HSE06": 1.0, "r²SCAN": 1.0, "TASK": 1.0, "LAK": 1.0}, {"member": "6.25% of the S sites (1.2×10²¹ cm⁻³)", "HSE06": 1.0, "r²SCAN": 1.0, "TASK": 1.0, "LAK": 1.0}], "agreement": {"margin": 0.15, "all methods": {"on_each_member's_sign": {"agree": 3, "disagree": 0}, "on_each_pair's_order": {"agree": 0, "disagree": 0, "too_close_to_tell": 3}}, "TASK against r²SCAN": {"on_each_member's_sign": {"agree": 3, "disagree": 0}, "on_each_pair's_order": {"agree": 0, "disagree": 0, "too_close_to_tell": 3}, "mean_difference": 0.0, "mean_absolute_difference_as_percent_of_the_mean_size": 0.0, "mean_absolute_difference_in_changes_between_members_as_percent_of_their_mean_size": null}, "LAK against r²SCAN": {"on_each_member's_sign": {"agree": 3, "disagree": 0}, "on_each_pair's_order": {"agree": 0, "disagree": 0, "too_close_to_tell": 3}, "mean_difference": 0.0, "mean_absolute_difference_as_percent_of_the_mean_size": 0.0, "mean_absolute_difference_in_changes_between_members_as_percent_of_their_mean_size": null}, "HSE06 against r²SCAN": {"on_each_member's_sign": {"agree": 2, "disagree": 0}, "on_each_pair's_order": {"agree": 0, "disagree": 0, "too_close_to_tell": 1}, "mean_difference": 0.0, "mean_absolute_difference_as_percent_of_the_mean_size": 0.0, "mean_absolute_difference_in_changes_between_members_as_percent_of_their_mean_size": null}}}, {"quantity": "the change in the gap between the host's band edges, at the undoped lattice, in eV", "methods_and_checks": ["Plane-wave PAW calculations in VASP 6.6.1 (our patched build) of ordered supercells with the undoped lattice, on r²SCAN's structures (with rVV10 in a layered host), with no spin–orbit coupling. Our own script unfolds their bands onto the host's. None of these functionals has the carriers' dynamical screening, which narrows a real doped crystal's gap, and only the hybrid has part of their exchange. The gap's narrowing by carriers missed our check: for Si in β-Ga₂O₃ and Zn in GaAs, HSE06 gave only about 12% of that inferred from measurements, and the meta-GGAs about 5%. For 11 isovalent dopants in tetrahedral hosts and In₂O₃, HSE06's change of gap, with the lattice free, always had the measured sign, and a median error of 0.02 eV, or 18% (15 to 34% in the meta-GGAs). It missed our check on the differences between one host's dopants. The array's shape matters. For 147 dopants in two shapes of cell, scaled to one concentration, r²SCAN's change of gap differed by a median of 0.012 eV (28% of it), and for one in ten by over 0.04 eV, or more than its own size. The edges are the host's own, at Γ and at Γ, and each is the mean of any states that the dopant splits, at one k-point of the cell. Its own states, a split-off one or another valley may lie further into the gap."], "members": [{"member": "1.39% of the S sites (2.8×10²⁰ cm⁻³)", "r²SCAN": -0.015, "TASK": -0.031, "LAK": -0.017}, {"member": "2.78% of the S sites (5.5×10²⁰ cm⁻³)", "HSE06": -0.082, "r²SCAN": -0.034, "TASK": -0.061, "LAK": -0.034}, {"member": "6.25% of the S sites (1.2×10²¹ cm⁻³)", "HSE06": -0.203, "r²SCAN": -0.104, "TASK": -0.157, "LAK": -0.102}], "agreement": {"margin": 0.01, "all methods": {"on_each_member's_sign": {"agree": 3, "disagree": 0}, "on_each_pair's_order": {"agree": 3, "disagree": 0}}, "TASK against r²SCAN": {"on_each_member's_sign": {"agree": 3, "disagree": 0}, "on_each_pair's_order": {"agree": 3, "disagree": 0}, "mean_difference": -0.032, "mean_absolute_difference_as_percent_of_the_mean_size": 62.7, "mean_absolute_difference_in_changes_between_members_as_percent_of_their_mean_size": 41.6}, "LAK against r²SCAN": {"on_each_member's_sign": {"agree": 3, "disagree": 0}, "on_each_pair's_order": {"agree": 3, "disagree": 0}, "mean_difference": 0.0, "mean_absolute_difference_as_percent_of_the_mean_size": 2.6, "mean_absolute_difference_in_changes_between_members_as_percent_of_their_mean_size": 4.5}, "HSE06 against r²SCAN": {"on_each_member's_sign": {"agree": 2, "disagree": 0}, "on_each_pair's_order": {"agree": 1, "disagree": 0}, "mean_difference": -0.0735, "mean_absolute_difference_as_percent_of_the_mean_size": 106.5, "mean_absolute_difference_in_changes_between_members_as_percent_of_their_mean_size": 72.9}}}, {"quantity": "the change in the gap once the lattice is free, in eV", "methods_and_checks": ["Plane-wave PAW calculations in VASP 6.6.1 (our patched build) of ordered supercells with the undoped lattice, on r²SCAN's structures (with rVV10 in a layered host), with no spin–orbit coupling. Our own script unfolds their bands onto the host's. None of these functionals has the carriers' dynamical screening, which narrows a real doped crystal's gap, and only the hybrid has part of their exchange. The gap's narrowing by carriers missed our check: for Si in β-Ga₂O₃ and Zn in GaAs, HSE06 gave only about 12% of that inferred from measurements, and the meta-GGAs about 5%. For 11 isovalent dopants in tetrahedral hosts and In₂O₃, HSE06's change of gap, with the lattice free, always had the measured sign, and a median error of 0.02 eV, or 18% (15 to 34% in the meta-GGAs). It missed our check on the differences between one host's dopants. The array's shape matters. For 147 dopants in two shapes of cell, scaled to one concentration, r²SCAN's change of gap differed by a median of 0.012 eV (28% of it), and for one in ten by over 0.04 eV, or more than its own size. The edges are the host's own, at Γ and at Γ, and each is the mean of any states that the dopant splits, at one k-point of the cell. Its own states, a split-off one or another valley may lie further into the gap. To that is added the undoped host's change of gap, in r²SCAN, under the strain that would free the doped cell."], "members": [{"member": "1.39% of the S sites (2.8×10²⁰ cm⁻³)", "r²SCAN": -0.027, "TASK": -0.043, "LAK": -0.028}, {"member": "2.78% of the S sites (5.5×10²⁰ cm⁻³)", "HSE06": -0.104, "r²SCAN": -0.057, "TASK": -0.083, "LAK": -0.056}, {"member": "6.25% of the S sites (1.2×10²¹ cm⁻³)", "HSE06": -0.251, "r²SCAN": -0.151, "TASK": -0.205, "LAK": -0.149}], "agreement": {"margin": 0.01, "all methods": {"on_each_member's_sign": {"agree": 3, "disagree": 0}, "on_each_pair's_order": {"agree": 3, "disagree": 0}}, "TASK against r²SCAN": {"on_each_member's_sign": {"agree": 3, "disagree": 0}, "on_each_pair's_order": {"agree": 3, "disagree": 0}, "mean_difference": -0.032, "mean_absolute_difference_as_percent_of_the_mean_size": 40.9, "mean_absolute_difference_in_changes_between_members_as_percent_of_their_mean_size": 30.6}, "LAK against r²SCAN": {"on_each_member's_sign": {"agree": 3, "disagree": 0}, "on_each_pair's_order": {"agree": 3, "disagree": 0}, "mean_difference": 0.000667, "mean_absolute_difference_as_percent_of_the_mean_size": 1.7, "mean_absolute_difference_in_changes_between_members_as_percent_of_their_mean_size": 2.4}, "HSE06 against r²SCAN": {"on_each_member's_sign": {"agree": 2, "disagree": 0}, "on_each_pair's_order": {"agree": 1, "disagree": 0}, "mean_difference": -0.0735, "mean_absolute_difference_as_percent_of_the_mean_size": 70.7, "mean_absolute_difference_in_changes_between_members_as_percent_of_their_mean_size": 56.4}}}, {"quantity": "the Fermi level's depth into the conduction band, in eV", "methods_and_checks": ["Plane-wave PAW calculations in VASP 6.6.1 (our patched build) of ordered supercells with the undoped lattice, on r²SCAN's structures (with rVV10 in a layered host), with no spin–orbit coupling. Our own script unfolds their bands onto the host's. The rise of the absorption edge, or of the Fermi level over the valence edge, missed our check: for 10 donors in oxides and GaN, HSE06's was always above the measured one, by a median of 0.24 eV, or 82%, and the meta-GGAs' by 0.23 to 0.29 eV. It had the right order in 39 of the 41 pairs of one lab's samples that differ by over 0.05 eV. Between two shapes of cell, for 120 donors and acceptors in r²SCAN, the dopant's effect on the Fermi level differed by a median of 0.006 eV (2% of its depth), and for one in ten by over 0.04 eV (9%). Its effect on the mass differed by under 4% of the mass for nine in ten."], "members": [{"member": "1.39% of the S sites (2.8×10²⁰ cm⁻³)", "r²SCAN": 0.672, "TASK": 0.566, "LAK": 0.617}, {"member": "2.78% of the S sites (5.5×10²⁰ cm⁻³)", "HSE06": 0.955, "r²SCAN": 0.932, "TASK": 0.811, "LAK": 0.87}, {"member": "6.25% of the S sites (1.2×10²¹ cm⁻³)", "HSE06": 1.368, "r²SCAN": 1.303, "TASK": 1.167, "LAK": 1.235}], "agreement": {"margin": 0.03, "all methods": {"on_each_member's_sign": {"agree": 3, "disagree": 0}, "on_each_pair's_order": {"agree": 3, "disagree": 0}}, "TASK against r²SCAN": {"on_each_member's_sign": {"agree": 3, "disagree": 0}, "on_each_pair's_order": {"agree": 3, "disagree": 0}, "mean_difference": -0.121, "mean_absolute_difference_as_percent_of_the_mean_size": 12.5, "mean_absolute_difference_in_changes_between_members_as_percent_of_their_mean_size": 4.8}, "LAK against r²SCAN": {"on_each_member's_sign": {"agree": 3, "disagree": 0}, "on_each_pair's_order": {"agree": 3, "disagree": 0}, "mean_difference": -0.0617, "mean_absolute_difference_as_percent_of_the_mean_size": 6.4, "mean_absolute_difference_in_changes_between_members_as_percent_of_their_mean_size": 2.1}, "HSE06 against r²SCAN": {"on_each_member's_sign": {"agree": 2, "disagree": 0}, "on_each_pair's_order": {"agree": 1, "disagree": 0}, "mean_difference": 0.044, "mean_absolute_difference_as_percent_of_the_mean_size": 3.9, "mean_absolute_difference_in_changes_between_members_as_percent_of_their_mean_size": 11.3}}}, {"quantity": "the electrons' optical mass, in free electron masses", "methods_and_checks": ["Plane-wave PAW calculations in VASP 6.6.1 (our patched build) of ordered supercells with the undoped lattice, on r²SCAN's structures (with rVV10 in a layered host), with no spin–orbit coupling. Our own script unfolds their bands onto the host's. The masses missed our check against measured plasma energies: for 10 pairs of host and dopant, HSE06's median error was 32%, and the meta-GGAs' 19 to 34%. In HSE06, Mo in In₂O₃ got no mass, and counts as a miss. P in Ge was within 1%, Sn in In₂O₃ about 10% too light, C in GaAs 45% too heavy, and Nb in SrTiO₃ 65% too light. Two labs' masses for Al in ZnO themselves differ by a factor of 1.8. Between two shapes of cell, for 120 donors and acceptors in r²SCAN, the dopant's effect on the Fermi level differed by a median of 0.006 eV (2% of its depth), and for one in ten by over 0.04 eV (9%). Its effect on the mass differed by under 4% of the mass for nine in ten."], "members": [{"member": "1.39% of the S sites (2.8×10²⁰ cm⁻³)", "r²SCAN": 0.306, "TASK": 0.333, "LAK": 0.319}, {"member": "2.78% of the S sites (5.5×10²⁰ cm⁻³)", "HSE06": 0.357, "r²SCAN": 0.378, "TASK": 0.399, "LAK": 0.386}, {"member": "6.25% of the S sites (1.2×10²¹ cm⁻³)", "HSE06": 0.475, "r²SCAN": 0.514, "TASK": 0.534, "LAK": 0.515}], "agreement": {"margin": 0.04, "all methods": {"on_each_member's_sign": {"agree": 3, "disagree": 0}, "on_each_pair's_order": {"agree": 3, "disagree": 0}}, "TASK against r²SCAN": {"on_each_member's_sign": {"agree": 3, "disagree": 0}, "on_each_pair's_order": {"agree": 3, "disagree": 0}, "mean_difference": 0.0227, "mean_absolute_difference_as_percent_of_the_mean_size": 5.7, "mean_absolute_difference_in_changes_between_members_as_percent_of_their_mean_size": 3.4}, "LAK against r²SCAN": {"on_each_member's_sign": {"agree": 3, "disagree": 0}, "on_each_pair's_order": {"agree": 3, "disagree": 0}, "mean_difference": 0.00733, "mean_absolute_difference_as_percent_of_the_mean_size": 1.8, "mean_absolute_difference_in_changes_between_members_as_percent_of_their_mean_size": 5.8}, "HSE06 against r²SCAN": {"on_each_member's_sign": {"agree": 2, "disagree": 0}, "on_each_pair's_order": {"agree": 1, "disagree": 0}, "mean_difference": -0.03, "mean_absolute_difference_as_percent_of_the_mean_size": 6.7, "mean_absolute_difference_in_changes_between_members_as_percent_of_their_mean_size": 13.2}}}, {"quantity": "the electrons' optical mass over that of the undoped host's rigid bands with as many, less one, in %", "methods_and_checks": ["Plane-wave PAW calculations in VASP 6.6.1 (our patched build) of ordered supercells with the undoped lattice, on r²SCAN's structures (with rVV10 in a layered host), with no spin–orbit coupling. Our own script unfolds their bands onto the host's. Between two shapes of cell, for 120 donors and acceptors in r²SCAN, the dopant's effect on the Fermi level differed by a median of 0.006 eV (2% of its depth), and for one in ten by over 0.04 eV (9%). Its effect on the mass differed by under 4% of the mass for nine in ten."], "members": [{"member": "1.39% of the S sites (2.8×10²⁰ cm⁻³)", "r²SCAN": 1.0, "TASK": 1.0, "LAK": 1.0}, {"member": "2.78% of the S sites (5.5×10²⁰ cm⁻³)", "HSE06": 0.0, "r²SCAN": 1.0, "TASK": 1.0, "LAK": 1.0}, {"member": "6.25% of the S sites (1.2×10²¹ cm⁻³)", "HSE06": -1.0, "r²SCAN": 1.0, "TASK": 1.0, "LAK": 1.0}], "agreement": {"margin": 8.0, "all methods": {"on_each_member's_sign": {"agree": 0, "disagree": 0, "too_close_to_tell": 3}, "on_each_pair's_order": {"agree": 0, "disagree": 0, "too_close_to_tell": 3}}, "TASK against r²SCAN": {"on_each_member's_sign": {"agree": 0, "disagree": 0, "too_close_to_tell": 3}, "on_each_pair's_order": {"agree": 0, "disagree": 0, "too_close_to_tell": 3}, "mean_difference": 0.0, "mean_absolute_difference_as_percent_of_the_mean_size": null, "mean_absolute_difference_in_changes_between_members_as_percent_of_their_mean_size": null}, "LAK against r²SCAN": {"on_each_member's_sign": {"agree": 0, "disagree": 0, "too_close_to_tell": 3}, "on_each_pair's_order": {"agree": 0, "disagree": 0, "too_close_to_tell": 3}, "mean_difference": 0.0, "mean_absolute_difference_as_percent_of_the_mean_size": null, "mean_absolute_difference_in_changes_between_members_as_percent_of_their_mean_size": null}, "HSE06 against r²SCAN": {"on_each_member's_sign": {"agree": 0, "disagree": 0, "too_close_to_tell": 2}, "on_each_pair's_order": {"agree": 0, "disagree": 0, "too_close_to_tell": 1}, "mean_difference": -1.5, "mean_absolute_difference_as_percent_of_the_mean_size": null, "mean_absolute_difference_in_changes_between_members_as_percent_of_their_mean_size": null}}}, {"quantity": "the rise of the vertical absorption edge with electrons, at the undoped lattice, in eV", "methods_and_checks": ["Plane-wave PAW calculations in VASP 6.6.1 (our patched build) of ordered supercells with the undoped lattice, on r²SCAN's structures (with rVV10 in a layered host), with no spin–orbit coupling. Our own script unfolds their bands onto the host's. None of these functionals has the carriers' dynamical screening, which narrows a real doped crystal's gap, and only the hybrid has part of their exchange. The rise of the absorption edge, or of the Fermi level over the valence edge, missed our check: for 10 donors in oxides and GaN, HSE06's was always above the measured one, by a median of 0.24 eV, or 82%, and the meta-GGAs' by 0.23 to 0.29 eV. It had the right order in 39 of the 41 pairs of one lab's samples that differ by over 0.05 eV."], "members": [{"member": "1.39% of the S sites (2.8×10²⁰ cm⁻³)", "r²SCAN": 0.745, "TASK": 0.623, "LAK": 0.686}, {"member": "2.78% of the S sites (5.5×10²⁰ cm⁻³)", "HSE06": 1.021, "r²SCAN": 1.038, "TASK": 0.891, "LAK": 0.971}, {"member": "6.25% of the S sites (1.2×10²¹ cm⁻³)", "HSE06": 1.418, "r²SCAN": 1.428, "TASK": 1.119, "LAK": 1.366}], "agreement": {"margin": 0.03, "all methods": {"on_each_member's_sign": {"agree": 3, "disagree": 0}, "on_each_pair's_order": {"agree": 3, "disagree": 0}}, "TASK against r²SCAN": {"on_each_member's_sign": {"agree": 3, "disagree": 0}, "on_each_pair's_order": {"agree": 3, "disagree": 0}, "mean_difference": -0.193, "mean_absolute_difference_as_percent_of_the_mean_size": 18.0, "mean_absolute_difference_in_changes_between_members_as_percent_of_their_mean_size": 27.4}, "LAK against r²SCAN": {"on_each_member's_sign": {"agree": 3, "disagree": 0}, "on_each_pair's_order": {"agree": 3, "disagree": 0}, "mean_difference": -0.0627, "mean_absolute_difference_as_percent_of_the_mean_size": 5.9, "mean_absolute_difference_in_changes_between_members_as_percent_of_their_mean_size": 1.2}, "HSE06 against r²SCAN": {"on_each_member's_sign": {"agree": 2, "disagree": 0}, "on_each_pair's_order": {"agree": 1, "disagree": 0}, "mean_difference": -0.0135, "mean_absolute_difference_as_percent_of_the_mean_size": 1.1, "mean_absolute_difference_in_changes_between_members_as_percent_of_their_mean_size": 1.8}}}, {"quantity": "the lattice's mean linear strain over the dopants' density, in Å³", "methods_and_checks": ["r²SCAN in VASP 6.6.1 (our patched build): the stress of an ordered supercell, relaxed at the undoped lattice, over the host's stiffness. Against measured lattices, for 17 dopants in Si, Ge, diamond, GaAs, GaSb and two oxides, the median error in the strain over the dopants' density was 0.25 Å³, or 9%, with every sign right, which passed our check. In those oxides, Nb's in SrTiO₃ was 1% too large, and Sn's in In₂O₃ 37% too small. It has no layered host."], "members": [{"member": "1.39% of the S sites (2.8×10²⁰ cm⁻³)", "r²SCAN": 4.97}, {"member": "2.78% of the S sites (5.5×10²⁰ cm⁻³)", "r²SCAN": 4.87}, {"member": "6.25% of the S sites (1.2×10²¹ cm⁻³)", "r²SCAN": 4.65}]}]}